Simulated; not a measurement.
{"material": "amorphous Mg₀.₇Dy₀.₃O₁.₁₅ on GaN", "family": "amorphous insulators on GaN and silicon carbide", "design": {"channel": "GaN", "host": "Mg", "guest": "Dy", "share": 0.3, "nitrogen": 0}, "what": "one cell of amorphous Mg₀.₇Dy₀.₃O₁.₁₅", "formula": "Dy16Mg38O62", "method": "Quenched from the melt with the learned potential PET-MAD, which also gave the vibrations, and relaxed with its cell in r²SCAN (our DFT code). The gap with vibrations is from one snapshot, so its difference from the gap at rest is noisy. A gap is at Γ. It passes over one filled level for every 20 anions, and up to as many empty ones that are spread over fewer than ten atoms. The optical permittivity is from r²SCAN in VASP.", "check_against_measurements": {"summary": "Barriers for holes were compared with 18 photoemission values from three groups, mostly of simple oxides on GaN. A change of insulator within one group's values was 0.63 eV off, against 1.03 eV for predicting no change, but among the metal oxides alone it was hardly better than predicting no change. Barriers for electrons failed the same check (1.6 eV off, no better than no change), and oxynitrides, the interface's own dipole and the other properties are unchecked.", "properties": {"barrier for holes": {"bar": "missed, with an error in a change of 0.63 eV, where 0.5 was allowed and predicting no change gives 1.03", "least_change_taken_as_resolved": "0.65 eV"}}, "failed": {"barrier for electrons": "an error in a change of 1.63 eV, against a bar of 0.50 and 1.60 for predicting no change"}}, "known_limit": "Against 12 measured cases on GaN and SiC, ten of this method's conduction edges were within about 0.8 eV, as often high as low. MgO's was about 3 eV too low, and that of an oxide of Al and Ti 1.5 eV too high. So a change in the barrier for electrons between insulators was no better than predicting none. Where our DFT code holds a lanthanide's 4f shell in the core, it uses pslibrary's PAW files with an added f projector. That projector was set by agreement with VASP, so a repeat in VASP isn't wholly independent.", "caveats": ["The learned potential treated Dy as Y. DFT has Dy with its 4f shell in the core, so the edges leave out any 4f levels.", "By our own rule, a cell is partly crystallised if its cations' strongest Bragg peak is over half a perfect crystal's. Glassy ones have 0.15 to 0.4 of it, and some lie between.", "The hybrid's gaps of these glasses can miss those of real films by about 2 eV either way. Silica's is 9.9 eV against a measured 8.9 (Afanas'ev and Stesmans, 2000), and MgO's barriers on GaN are 2.3 eV for holes and 0.1 for electrons, against a measured 1.2 and 2.8 (Supardan and colleagues, 2019)."], "quench_ps": 13.8, "partly_crystallised": false, "density_g_cm3": 5.054, "optical_permittivity_zz": 3.258, "gap_ev": {"r2scan": 3.53, "hse06": 4.5, "dielectric_dependent_pbe0": 5.746, "dielectric_dependent_pbe0_with_vibrations": 5.625}, "cations": {"Dy": {"anions_around": 6.188, "median_bond_angstrom": 2.305}, "Mg": {"anions_around": 4.553, "median_bond_angstrom": 2.025}}, "largest_force_left_ev_angstrom": 0.019, "structure_from_learned_potential": {"lattice_angstrom": [[11.4, 0.0, 0.0], [0.0, 11.4, 0.0], [0.0, 0.0, 11.4]], "sites_fractional": [["O", 0.3449, 0.657, 0.0327], ["O", 0.2798, 0.0302, 0.795], ["O", 0.0803, 0.8114, 0.7424], ["O", 0.8974, 0.6741, 0.6447], ["O", 0.6433, 0.5977, 0.5045], ["O", 0.6985, 0.1277, 0.4244], ["Mg", 0.7503, 0.0702, 0.7366], ["Mg", 0.6366, 0.8153, 0.8662], ["Mg", 0.8445, 0.5565, 0.2617], ["Mg", 0.0143, 0.6541, 0.7884], ["O", 0.4002, 0.5011, 0.6959], ["O", 0.3493, 0.9078, 0.2103], ["O", 0.6484, 0.8721, 0.3037], ["O", 0.2281, 0.8768, 0.4808], ["Mg", 0.367, 0.8805, 0.7639], ["O", 0.092, 0.4978, 0.7789], ["Mg", 0.4899, 0.3806, 0.8019], ["Mg", 0.6736, 0.7834, 0.1526], ["Mg", 0.0321, 0.4677, 0.9482], ["Mg", 0.6059, 0.4764, 0.3796], ["O", 0.7538, 0.9579, 0.5961], ["Mg", 0.2221, 0.5126, 0.6717], ["Mg", 0.1455, 0.2501, 0.5223], ["Dy", 0.8952, 0.8601, 0.6806], ["Mg", 0.5507, 0.1818, 0.3433], ["Mg", 0.3478, 0.0002, 0.5365], ["Dy", 0.5047, 0.2939, 0.0758], ["O", 0.2324, 0.392, 0.5451], ["O", 0.8321, 0.2218, 0.7036], ["Dy", 0.9208, 0.8761, 0.192], ["Dy", 0.2097, 0.244, 0.1331], ["Mg", 0.1172, 0.004, 0.4591], ["Mg", 0.9748, 0.1252, 0.6806], ["O", 0.3923, 0.2151, 0.2327], ["Mg", 0.0068, 0.1501, 0.2889], ["Mg", 0.7178, 0.029, 0.2607], ["Dy", 0.2298, 0.2193, 0.8277], ["O", 0.9027, 0.4791, 0.1192], ["O", 0.4011, 0.5153, 0.4251], ["O", 0.3273, 0.7278, 0.7019], ["Mg", 0.3179, 0.0859, 0.319], ["O", 0.1378, 0.6203, 0.5561], ["Dy", 0.1594, 0.682, 0.0902], ["O", 0.477, 0.4767, 0.9428], ["O", 0.0165, 0.6499, 0.9629], ["Dy", 0.6971, 0.2847, 0.5718], ["Mg", 0.3795, 0.3665, 0.3186], ["O", 0.1571, 0.4711, 0.071], ["O", 0.9717, 0.3146, 0.8949], ["Mg", 0.4234, 0.616, 0.2821], ["Mg", 0.978, 0.1745, 0.9972], ["Dy", 0.8258, 0.6311, 0.9921], ["Dy", 0.1109, 0.9493, 0.8762], ["O", 0.6757, 0.4048, 0.0556], ["O", 0.8333, 0.5085, 0.8456], ["O", 0.4567, 0.7522, 0.405], ["O", 0.8896, 0.0241, 0.3062], ["Mg", 0.3993, 0.3621, 0.5764], ["O", 0.6346, 0.1686, 0.1821], ["O", 0.466, 0.0393, 0.4091], ["Mg", 0.5721, 0.545, 0.0867], ["Mg", 0.9809, 0.3675, 0.7262], ["O", 0.5763, 0.2151, 0.9179], ["O", 0.9868, 0.9977, 0.5627], ["O", 0.3246, 0.2996, 0.9902], ["O", 0.5882, 0.6872, 0.7388], ["Mg", 0.0496, 0.4272, 0.2013], ["Dy", 0.7971, 0.3086, 0.1611], ["Mg", 0.9733, 0.5742, 0.5347], ["O", 0.6125, 0.1444, 0.6573], ["O", 0.6439, 0.3964, 0.7207], ["O", 0.4617, 0.8455, 0.8999], ["O", 0.6705, 0.9937, 0.8674], ["Mg", 0.6308, 0.7234, 0.3858], ["O", 0.6036, 0.6152, 0.2531], ["Dy", 0.7365, 0.5706, 0.6853], ["O", 0.8293, 0.709, 0.1837], ["Mg", 0.8376, 0.9451, 0.9427], ["O", 0.7435, 0.9414, 0.0984], ["O", 0.9987, 0.2602, 0.1615], ["Mg", 0.1593, 0.9623, 0.1284], ["O", 0.2105, 0.8552, 0.0038], ["O", 0.1, 0.826, 0.2246], ["O", 0.5259, 0.324, 0.4443], ["Mg", 0.9095, 0.3714, 0.4289], ["O", 0.992, 0.5136, 0.3618], ["Mg", 0.185, 0.7725, 0.612], ["O", 0.988, 0.9633, 0.0381], ["O", 0.3942, 0.2563, 0.728], ["Dy", 0.1976, 0.5224, 0.4024], ["O", 0.0973, 0.2366, 0.6889], ["Mg", 0.3735, 0.8335, 0.0461], ["O", 0.2423, 0.1191, 0.477], ["O", 0.8789, 0.4336, 0.5845], ["O", 0.1463, 0.1265, 0.9836], ["O", 0.4666, 0.955, 0.6465], ["O", 0.7651, 0.4068, 0.3357], ["Mg", 0.6695, 0.0876, 0.0178], ["Dy", 0.4618, 0.65, 0.5735], ["Mg", 0.481, 0.8972, 0.319], ["Dy", 0.4399, 0.6447, 0.857], ["O", 0.2536, 0.6473, 0.2683], ["Dy", 0.7644, 0.326, 0.8756], ["O", 0.9868, 0.2209, 0.4423], ["O", 0.2003, 0.3664, 0.2888], ["Mg", 0.848, 0.0503, 0.4723], ["O", 0.1591, 0.0817, 0.2506], ["O", 0.4419, 0.4563, 0.1808], ["Mg", 0.2451, 0.8081, 0.3224], ["Mg", 0.5985, 0.0164, 0.5391], ["Dy", 0.4918, 0.0945, 0.788], ["O", 0.817, 0.7889, 0.8615], ["O", 0.9261, 0.0155, 0.8052], ["Mg", 0.3287, 0.478, 0.0424], ["O", 0.6308, 0.6923, 0.0086], ["O", 0.809, 0.1833, 0.008]]}, "structure_after_r2scan": {"lattice_angstrom": [[11.493, -0.082, -0.16], [-0.082, 11.537, -0.035], [-0.16, -0.035, 11.191]], "sites_fractional": [["O", 0.3452, 0.6561, 0.0358], ["O", 0.2873, 0.0305, 0.7962], ["O", 0.0806, 0.8155, 0.7432], ["O", 0.898, 0.6753, 0.6427], ["O", 0.6393, 0.5994, 0.5031], ["O", 0.6987, 0.1272, 0.4202], ["Mg", 0.7519, 0.0713, 0.7342], ["Mg", 0.6377, 0.8215, 0.8639], ["Mg", 0.8503, 0.555, 0.2629], ["Mg", 0.0194, 0.6582, 0.7875], ["O", 0.4012, 0.5045, 0.6995], ["O", 0.3412, 0.907, 0.2139], ["O", 0.6417, 0.8728, 0.3028], ["O", 0.2306, 0.8746, 0.4895], ["Mg", 0.3731, 0.881, 0.7693], ["O", 0.0864, 0.5004, 0.7753], ["Mg", 0.4925, 0.3821, 0.8007], ["Mg", 0.6725, 0.7807, 0.1524], ["Mg", 0.0243, 0.4725, 0.9465], ["Mg", 0.6066, 0.478, 0.3747], ["O", 0.7549, 0.9585, 0.5931], ["Mg", 0.2228, 0.5106, 0.6771], ["Mg", 0.1457, 0.247, 0.5217], ["Dy", 0.8945, 0.8608, 0.6815], ["Mg", 0.5486, 0.1791, 0.3394], ["Mg", 0.3486, 0.0004, 0.5404], ["Dy", 0.5033, 0.2938, 0.0756], ["O", 0.2314, 0.3895, 0.5494], ["O", 0.834, 0.2193, 0.6942], ["Dy", 0.9234, 0.8738, 0.1964], ["Dy", 0.2069, 0.2418, 0.1294], ["Mg", 0.1176, 0.9949, 0.4644], ["Mg", 0.9752, 0.1252, 0.682], ["O", 0.3905, 0.2127, 0.231], ["Mg", 0.0082, 0.1487, 0.2859], ["Mg", 0.7176, 0.0264, 0.2588], ["Dy", 0.2389, 0.2162, 0.8205], ["O", 0.9024, 0.4783, 0.1182], ["O", 0.3993, 0.5124, 0.4301], ["O", 0.3316, 0.7279, 0.7094], ["Mg", 0.315, 0.0869, 0.3201], ["O", 0.1426, 0.6193, 0.5595], ["Dy", 0.1612, 0.6799, 0.0912], ["O", 0.4769, 0.4749, 0.9458], ["O", 0.0142, 0.6515, 0.9628], ["Dy", 0.6975, 0.2857, 0.5655], ["Mg", 0.3803, 0.3641, 0.3184], ["O", 0.1559, 0.4742, 0.0679], ["O", 0.9564, 0.3248, 0.8914], ["Mg", 0.4207, 0.6109, 0.2805], ["Mg", 0.9743, 0.1852, 0.9871], ["Dy", 0.8256, 0.6391, 0.9905], ["Dy", 0.1125, 0.9549, 0.8803], ["O", 0.6743, 0.401, 0.0586], ["O", 0.8217, 0.5141, 0.8496], ["O", 0.4502, 0.7516, 0.4026], ["O", 0.8909, 0.0233, 0.3065], ["Mg", 0.4013, 0.3711, 0.5733], ["O", 0.632, 0.165, 0.1783], ["O", 0.4631, 0.0397, 0.4102], ["Mg", 0.5755, 0.5413, 0.0881], ["Mg", 0.9793, 0.3642, 0.7221], ["O", 0.5753, 0.2196, 0.9154], ["O", 0.9872, 0.9982, 0.5637], ["O", 0.323, 0.3, 0.9883], ["O", 0.5902, 0.6891, 0.7366], ["Mg", 0.0508, 0.4252, 0.1976], ["Dy", 0.7981, 0.3076, 0.1617], ["Mg", 0.9784, 0.5718, 0.5413], ["O", 0.6144, 0.1458, 0.6519], ["O", 0.6432, 0.3976, 0.7142], ["O", 0.4669, 0.8452, 0.9091], ["O", 0.6689, 0.9979, 0.8636], ["Mg", 0.6246, 0.7245, 0.3857], ["O", 0.5986, 0.6179, 0.2513], ["Dy", 0.736, 0.5728, 0.682], ["O", 0.8275, 0.7079, 0.1905], ["Mg", 0.8396, 0.9491, 0.9457], ["O", 0.7453, 0.9384, 0.0981], ["O", 0.9996, 0.2606, 0.158], ["Mg", 0.1655, 0.948, 0.1421], ["O", 0.2103, 0.8534, 0.0053], ["O", 0.1008, 0.8192, 0.2364], ["O", 0.5269, 0.3247, 0.438], ["Mg", 0.9107, 0.3723, 0.4296], ["O", 0.9957, 0.5098, 0.3641], ["Mg", 0.1884, 0.7702, 0.6197], ["O", 0.9937, 0.9536, 0.0418], ["O", 0.3992, 0.2579, 0.7198], ["Dy", 0.198, 0.5174, 0.4043], ["O", 0.0968, 0.2373, 0.6909], ["Mg", 0.3717, 0.8316, 0.0483], ["O", 0.2388, 0.1145, 0.479], ["O", 0.878, 0.4351, 0.5857], ["O", 0.1371, 0.1367, 0.9676], ["O", 0.471, 0.9518, 0.6478], ["O", 0.7648, 0.4087, 0.3359], ["Mg", 0.6691, 0.0891, 0.0155], ["Dy", 0.461, 0.6515, 0.5771], ["Mg", 0.477, 0.8977, 0.3205], ["Dy", 0.4498, 0.6457, 0.8635], ["O", 0.2527, 0.6419, 0.2704], ["Dy", 0.76, 0.3317, 0.8746], ["O", 0.9857, 0.2243, 0.4394], ["O", 0.2016, 0.3641, 0.2866], ["Mg", 0.8487, 0.055, 0.4725], ["O", 0.1585, 0.0833, 0.2438], ["O", 0.4435, 0.4534, 0.184], ["Mg", 0.2515, 0.7989, 0.3333], ["Mg", 0.6002, 0.0159, 0.5363], ["Dy", 0.4955, 0.099, 0.7821], ["O", 0.815, 0.7948, 0.8614], ["O", 0.926, 0.0177, 0.8078], ["Mg", 0.3274, 0.4768, 0.0419], ["O", 0.6302, 0.6874, 0.0047], ["O", 0.8077, 0.1833, 0.0053]]}, "run_times": ["r²SCAN and HSE06 on the channel's crystal in our DFT code (4 atoms): 11 s on 16 vCPUs (Intel Xeon).", "melt, quench and vibrations of the glass with PET-MAD, 6 runs (116 atoms): 1,177 to 2,089 s each on 4 vCPUs (AMD EPYC, Intel Xeon).", "r²SCAN relaxation of the glass in our DFT code, 6 runs (116 atoms): 128 to 431 s each on 16 vCPUs (Intel Xeon).", "levels of the glass in our DFT code, once with HSE06 and twice with dielectric-dependent PBE0, 6 runs (116 atoms): 389 to 667 s each on 16 vCPUs (Intel Xeon).", "melt and quench of the insulator on the channel with PET-MAD, 10 runs (306 atoms): 563 to 1,778 s each on 16 vCPUs (AMD EPYC, Intel Xeon).", "r²SCAN relaxation of the stack in our DFT code, 10 runs (396 atoms): 446 to 1,351 s each on 16 vCPUs (Intel Xeon)."]}